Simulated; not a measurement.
{"formula": "RbNaPaS3", "space_group": "P2_1/m", "property": "Bader charges", "method": {"name": "r²SCAN+rVV10, with Bader's analysis of the density", "program": "our DFT code", "known_error": "In our tests on over 100 crystals, our DFT code's and VASP's mean charges of an element differed by 0.01 e in the median, and by about 0.3 e at most, in perchlorates, where our DFT code's match a calculation with all the electrons."}, "notes": ["A Bader charge is not an oxidation state: in a salt it's usually smaller, and in an alloy it also counts how the atoms share the space.", "Our own script averages the atoms' charges, and gives any maximum of the density on a bond between two like atoms of a non-metal or metalloid to those atoms.", "The values leave out spin–orbit coupling.", "The remaining notes are on the crystal's structure and ground state.", "Few compounds of Pa have been made, so a missing competing phase is likelier than usual.", "A partly filled 5f shell has several states in r²SCAN, and a calculation can end in one that is up to 0.1 eV per atom above the lowest, with another gap and another ranking of the magnetic orders.", "r²SCAN puts the filled 5f levels of protactinium too high and the empty ones too low, so the real gap may be much wider than r²SCAN's.", "With spin–orbit coupling a gap in r²SCAN+rVV10 is usually too narrow, so it needn't be nearer the real one than the gap without.", "r²SCAN+rVV10 can choose the wrong magnetic order, or give one to a crystal that really has none."], "caution": "The crystal's structure or ground state is in some doubt; see the notes after the results.", "values": {"mean_charges_e": {"Rb": 0.79, "Na": 0.87, "Pa": 2.22, "S": -1.29}, "mean_basin_volumes_Å3": {"Rb": 26.8, "Na": 10.2, "Pa": 20.8, "S": 34.4}}, "structure": {"cell": {"a": 7.892, "b": 4.156, "c": 9.823, "beta": 92.99}, "sites": [["Rb", "2e", 0.0746, 0.25, 0.1667], ["Na", "2e", 0.757, 0.25, 0.5021], ["Pa", "2e", 0.4185, 0.25, 0.8121], ["S", "2e", 0.1356, 0.25, 0.6639], ["S", "2e", 0.4403, 0.25, 0.3247], ["S", "2e", 0.6899, 0.25, 0.017]], "relaxed_in": "r²SCAN+rVV10", "starting_structure": "a calculated one from the Alexandria database"}, "ground_state": {"method": "r²SCAN+rVV10", "program": "our DFT code", "energy_above_hull_meV_per_atom": 59, "magnetic_order": "ferromagnetic", "kind_of_order_is_decided_in_this_method": false}, "notes_on_the_results": {"notes": ["The remaining notes are on the crystal's structure and ground state.", "The crystal's relaxation moved far from the starting structure.", "The ground state's moments on protactinium are the spins alone, without the orbital moments that spin–orbit coupling brings. The real moments on protactinium, and their order, may be quite different, or they may vanish.", "The magnetic order is undecided, since the lowest states are too close to rank with confidence.", "The gap depends on the order: in r²SCAN+rVV10 and on the same k-points, another state, with opposed spins and no net moment, has a gap that is 0.07 eV wider.", "The magnetic order is in doubt, since the runs that ranked the orders may have filled the orbitals differently."]}, "run_times": {"this_property": ["Our DFT code, r²SCAN+rVV10 single point with Bader charges (24 atoms, 64 k-points, spin-polarised): 3.5 min on 16 vCPUs (Intel Xeon)."]}}